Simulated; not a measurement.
{"material": "amorphous Nb₃₂Ba₉Te₅₉ oxide", "nominal_atomic_percent": {"Ba": 2.93, "Nb": 10.42, "O": 67.43, "Te": 19.22}, "how_its_cells_were_made": "The learned potential PET-MAD-S 1.6 cooled 6 melts of about 99 atoms (starting temperature 3500 to 4100 K) at 76 to 90 K/ps, with its pressure corrected to DFT's, to 45% of their starting temperature, and then to 300 K in a few ps. VASP, in r²SCAN+rVV10 without spin, then relaxed each glass's atoms and volume at 0 K. Springs kept the hot anions from pairing. So fast a quench leaves more disorder than a real glass has, and the composition may really crystallise or unmix.", "cell": "Number 2 of 6. One cell's values scatter about the glass's.", "atoms_in_the_cell": {"Ba": 3, "Nb": 10, "O": 66, "Te": 19}, "structure": {"method": "A learned potential's quench, last relaxed in r²SCAN+rVV10 by our DFT code.", "cubic_cell_side_angstrom": 11.498, "positions_angstrom": {"Ba": [[7.88, 7.24, 3.58], [0.44, 6.67, 0.8], [2.59, 10.18, 0.16]], "Nb": [[7.64, 9.97, 6.49], [2.06, 8.67, 3.54], [10.66, 9.2, 4.39], [0.65, 3.81, 3.48], [6.92, 10.06, 9.81], [9.37, 4.26, 1.02], [4.64, 7.53, 1.33], [5.2, 10.15, 3.54], [7.59, 4.31, 6.24], [9.56, 1.31, 5.16]], "O": [[9.68, 9.47, 2.71], [2.61, 9.84, 8.9], [1.71, 2.19, 2.77], [7.9, 9.22, 11.4], [6.2, 10.22, 5.3], [2.63, 7.93, 1.89], [8.89, 9.35, 5.22], [2.54, 6.98, 4.49], [7.22, 7.87, 6.49], [1.33, 0.58, 8.14], [10.65, 1.59, 6.77], [4.27, 5.6, 1.9], [5.19, 7.44, 3.6], [8.79, 9.48, 8.37], [10.3, 7.1, 7.86], [8.47, 2.82, 5.24], [1.92, 3.95, 5.03], [0.95, 9.35, 5.09], [1.36, 7.93, 10.28], [1.55, 8.14, 7.4], [3.02, 2.73, 9.13], [4.6, 6.85, 6.26], [9.3, 6.0, 1.53], [3.48, 1.17, 11.34], [2.11, 5.59, 8.88], [8.49, 0.69, 3.55], [11.1, 2.18, 4.27], [8.38, 0.2, 6.37], [3.59, 9.57, 4.37], [11.09, 5.06, 4.42], [7.11, 9.88, 2.83], [9.76, 7.56, 10.44], [10.91, 4.47, 11.08], [4.18, 7.66, 11.12], [11.32, 10.2, 7.36], [6.84, 7.92, 9.59], [6.34, 10.04, 8.0], [10.3, 7.39, 5.19], [1.74, 4.81, 2.27], [5.42, 3.26, 0.97], [4.71, 9.43, 1.8], [0.24, 8.14, 3.08], [10.82, 3.67, 2.06], [6.9, 0.93, 1.26], [11.21, 0.58, 2.04], [9.37, 5.07, 6.48], [0.15, 0.1, 10.83], [4.31, 1.02, 6.89], [6.83, 5.45, 7.72], [6.32, 2.93, 6.77], [4.26, 2.71, 4.93], [7.89, 3.52, 1.97], [5.37, 10.66, 10.46], [9.67, 2.05, 0.2], [6.85, 5.13, 4.88], [10.71, 11.16, 4.53], [8.59, 2.63, 8.9], [1.72, 10.51, 2.63], [3.64, 4.24, 7.11], [6.53, 7.32, 1.21], [5.74, 2.05, 9.55], [7.92, 0.23, 9.92], [4.93, 0.4, 3.4], [11.26, 2.56, 9.3], [8.48, 4.4, 10.72], [3.01, 4.59, 11.17]], "Te": [[0.96, 0.57, 3.57], [1.72, 10.21, 7.17], [2.63, 7.76, 8.95], [8.5, 10.92, 2.1], [2.8, 2.8, 6.24], [4.21, 6.13, 4.55], [5.63, 1.52, 5.7], [5.97, 7.14, 7.65], [0.01, 1.62, 0.39], [3.63, 4.53, 9.17], [4.06, 1.06, 9.62], [9.99, 4.07, 9.43], [3.44, 3.96, 1.39], [6.41, 2.37, 2.31], [7.87, 7.31, 11.12], [7.52, 2.02, 10.41], [11.01, 6.0, 6.19], [10.41, 8.63, 8.92], [10.96, 0.75, 8.47]]}}, "density": {"method": "The volume that VASP's r²SCAN+rVV10 gave after the learned potential's quench.", "known_error": "It was 4% from the measured density (root mean square) in 45 oxide glasses and dense films.", "g_per_cm3": 5.27}, "thermal_conductivity": {"method": "Calculated by the harmonic theory of Allen and Feldman, in r²SCAN+rVV10 without spin, by our plane-wave PAW DFT code. That relaxed the cell's atoms again at its volume, to 0.003 eV/Å, and found its force constants by perturbation theory, at 500 eV and Γ. They were interpolated to 4×4×4 wavevectors, with the long-ranged forces of the Born charges. A mode's diffusivity sums its couplings to the others by the heat flux, and we gave that sum's delta function a Gaussian's standard deviation of 0.97 meV, which is four spacings of the lower half of the modes. The modes have Bose–Einstein statistics, and the structure is frozen at every temperature. Anharmonicity, the long free paths of sound waves, any electrons' heat and a film's interfaces are left out.", "known_error": "It usually reads low, and it failed its check on films. For about 55 bulk oxide glasses at room temperature, it gave a median 0.8 of the measured value, and 0.65 to 1.1 for eight in ten. About a quarter of those were measured as diffusivities, which we multiplied by our own heat capacities. For 19 oxide and nitride films the median was 0.8 too, but that range was 0.5 to 1.6, and it predicted the changes between one laboratory's films no better than assuming none. In–Zn and In–Ga–Zn oxides read 0.45 to 0.75, and no oxide of Hf or Zr could be checked. Other temperatures are nearly unchecked, and the cold values can be much lower still, as Si₃N₄'s was at 100 K.", "at_300_k_w_per_m_k": 0.601, "along_x_y_and_z_at_300_k_w_per_m_k": [0.607, 0.634, 0.562], "by_temperature_w_per_m_k": {"100 K": 0.333, "150 K": 0.437, "200 K": 0.51, "250 K": 0.563, "300 K": 0.601, "400 K": 0.65, "500 K": 0.678, "600 K": 0.695}}, "dielectric_response": {"method": "Perturbation theory in r²SCAN+rVV10 by our DFT code, on a shifted 2×2×2 mesh, with the ions' part from the harmonic modes at Γ. One soft mode can dominate that part in a cell.", "known_error": "These weren't themselves checked against measurements. In 356 oxide cells both constants were a median 2% above those of a method in VASP, whose static constant erred by about 25% against measured oxides. That one was 1.6 to 1.8 times too high for five of nine films with much La or Zr, and only 0.4 to 0.6 of the four highest measured constants, those of Nb₂O₅, SrTa₂O₆, LaLuO₃ and a bismuth borate.", "electronic_dielectric_constant": 4.56, "static_dielectric_constant": 25.1, "mean_born_charges_e": {"Ba": 2.96, "Nb": 6.5, "O": -2.37, "Te": 4.34}}, "run_times": ["r²SCAN+rVV10 relaxation, perturbation theory with a field and Allen–Feldman sums in our DFT code (98 atoms): 768 s on 16 vCPUs (AMD EPYC)."]}